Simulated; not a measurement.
{"formula": "Y2Mg3Au2", "space_group": "C2/m", "property": "Bader charges", "method": {"name": "r²SCAN, with Bader's analysis of the density", "program": "our DFT code", "known_error": "In our tests on over 100 crystals, our DFT code's and VASP's mean charges of an element differed by 0.01 e in the median, and by about 0.3 e at most, in perchlorates, where our DFT code's match a calculation with all the electrons."}, "notes": ["Sites are numbered by element in the order of the structure's list, and are given only where an element's atoms differ by 0.05 e or more.", "A Bader charge is not an oxidation state: in a salt it's usually smaller, and in an alloy it also counts how the atoms share the space.", "Our own script averages the atoms' charges, and gives any maximum of the density on a bond between two like atoms of a non-metal or metalloid to those atoms.", "Electrons between the atoms, as in an electride, count as an atom's unless the density has a maximum there.", "The values leave out spin–orbit coupling."], "values": {"mean_charges_e": {"Y": 1.58, "Mg": 1.16, "Au": -3.22}, "charges_of_unlike_sites_e": {"Mg1": 1.34, "Mg2": 1.08}, "mean_basin_volumes_Å3": {"Y": 18.2, "Mg": 10.6, "Au": 44.2}, "electrons_outside_the_atoms_per_formula_unit": 0.2}, "structure": {"cell": {"a": 10.082, "b": 4.558, "c": 7.399, "beta": 110.99}, "sites": [["Y", "4i", 0.3629, 0, 0.2111], ["Mg", "2a", 0, 0, 0], ["Mg", "4i", 0.1315, 0, 0.4365], ["Au", "4i", 0.3396, 0, 0.7927]], "relaxed_in": "r²SCAN", "starting_structure": "a calculated one from the Alexandria database"}, "ground_state": {"method": "r²SCAN", "program": "our DFT code", "energy_above_hull_meV_per_atom": 22, "magnetic_order": "none"}, "notes_on_the_results": {"notes": ["The density has maxima away from the nuclei, whose 0.20 electrons per formula unit belong to no atom."]}, "run_times": {"this_property": ["Our DFT code, r²SCAN single point with Bader charges (7 atoms, 576 k-points): 11 s on 16 vCPUs (AMD EPYC)."]}}